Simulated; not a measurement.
{"formula": "Na2ClF", "space_group": "P4/nmm", "property": "relaxed structure and formation energy", "method": {"name": "r²SCAN", "program": "dft", "known_error": "On oxides and halides in our tests, it missed measured formation enthalpies by 0.07 eV per atom and volumes by 1% on average. Its competing phases and elements may have used any of our builds. Put on one zero, their energies agreed within 0.13 meV per atom in nine of ten, but about one magnetic run in fifty ended in another state."}, "notes": ["A learned potential took the relaxation's first steps, and DFT finished it. No distortion of lower symmetry was looked for, except any that an order of spins or orbitals brings, so the crystal may be unstable against one.", "The hull is built from a list of measured and predicted phases of these elements, in the same method. Most of those were relaxed by a learned potential and then loosely by DFT, which in a few left the potential's cell as it was.", "A label such as Na1 counts that element's sites, in the structure's order.", "The formation energy is relative to bcc Na, Cl₂ molecules and F₂ molecules.", "Our list of phases has no other structure of this formula, so none was compared.", "The gap of a halide in r²SCAN is typically 25 to 35% too narrow, by our tests."], "values": {"formation_energy_eV_per_atom": -2.474, "energy_above_hull_meV_per_atom": 51, "cohesive_energy_eV_per_atom": 3.56, "band_gap_eV": 5.81, "gap_is_direct": false, "least_direct_gap_eV": 5.82, "density_g_per_cm3": 2.31, "volume_Å3_per_atom": 18.06, "magnetic_order": "none", "dimensions_of_bonding": 3, "is_polar": false, "nearest_neighbours_Å": {"Na–F": 2.19, "Na–Cl": 2.74}, "neighbours": {"Na1": "4 F at 2.20 Å [NaF₄, with angles of 96 and 142°]", "Na2": "1 F at 2.19 Å and 5 Cl (1 at 2.74 and 4 at 2.95 Å) [NaFCl₅ octahedron, angles 86 to 94°]", "Cl": "5 Na (1 at 2.74 and 4 at 2.95 Å)", "F": "5 Na (1 at 2.19 and 4 at 2.20 Å)"}, "shortest_distances_of_other_pairs_Å": {"Na–Na": 2.94}, "lowest_mixture_of_other_formulas": [{"formula": "NaCl", "space_group": "Fm-3m", "share_of_atoms": 0.5, "formation_energy_eV_per_atom": -2.098, "structure_is_from": "the Materials Project"}, {"formula": "NaF", "space_group": "Fm-3m", "share_of_atoms": 0.5, "formation_energy_eV_per_atom": -2.951, "structure_is_from": "the Materials Project"}], "energy_above_that_mixture_meV_per_atom": 51}, "structure": {"origin_choice": 2, "cell": {"a": 4.159, "c": 8.354}, "sites": [["Na", "2a", 0.75, 0.25, 0], ["Na", "2c", 0.25, 0.25, 0.3475], ["Cl", "2c", 0.25, 0.25, 0.6754], ["F", "2c", 0.25, 0.25, 0.0855]], "relaxed_in": "r²SCAN", "before_relaxation": {"source": "a calculated one from the Alexandria database", "space_group": "P4/nmm", "origin_choice": 2, "cell": {"a": 4.228, "c": 8.536}, "sites": [["Na", "2a", 0.75, 0.25, 0], ["Na", "2c", 0.25, 0.25, 0.3482], ["Cl", "2c", 0.25, 0.25, 0.6713], ["F", "2c", 0.25, 0.25, 0.0859]]}}, "notes_on_the_results": {"notes": ["Through its 4 F, Na1 shares edges with 4 Na, and corners with 8 Na (Na–F–Na 109 to 142°). Through its 5 Cl and 1 F, Na2 shares edges with 8 Na, and corners with 8 Na (Na–F/Cl–Na 109 to 173°).", "The relaxed crystal is itself among the listed phases, one from Alexandria.", "No moments survive from a start with parallel spins.", "The band gap is indirect, from Z to Γ. The least direct gap lies at Γ."]}, "run_times": {"relaxation_and_ground_state": ["The learned potential PET-MAD, first guess at the structure, which DFT may not use (8 atoms): 9 s on 4 vCPUs (AMD EPYC).", "r²SCAN single point, 2 runs (8 atoms): 9 s (64 k-points, spin-polarised) and 10 s (294 k-points) on 4 vCPUs (Intel Xeon).", "r²SCAN relaxation (8 atoms, 64 k-points, 5 steps): 9 s on 4 vCPUs (Intel Xeon).", "r²SCAN single point with band energies, 2 runs (8 atoms, 64 k-points): 6 s (bands at 12 k-points) and 10 s (bands at 64 k-points) on 4 vCPUs (Intel Xeon).", "Together these used 3.5 vCPU-minutes."]}}